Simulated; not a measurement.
{"formula": "HfO2", "space_group": "P4_2/mnm", "property": "effective masses", "method": {"name": "r²SCAN without spin–orbit coupling or phonons, as the bare bands' conductivity masses, averaged over each edge's carriers at 300 K", "program": "Our DFT code and BoltzTraP2 26.3.1", "known_error": "In our tests against HSE06 with spin–orbit coupling, r²SCAN's mean masses were 8% off for the electrons of 12 semiconductors and 13% off for the holes of nine, which were mostly too light."}, "notes": ["A carrier's mass is the harmonic mean over directions.", "The distance to the next band is the least at one k-point, among the states within 0.1 eV of the edge.", "The remaining notes are on the crystal's structure and ground state.", "The gap in r²SCAN is typically 20 to 30% too narrow, by our tests."], "values": {"electron_mass_mₑ": 0.89, "electron_masses_by_direction_mₑ": {"in the ab plane": 1.1, "along c": 0.66}, "electron_density_of_states_mass_mₑ": 0.86, "effective_density_of_conduction_states_at_300_K_per_cm3": 2e+19, "conduction_bottom_at": "Γ", "distance_to_the_next_conduction_band_eV": 0.12, "hole_mass_mₑ": 2.1, "hole_masses_by_direction_mₑ": {"in the ab plane": 2.0, "along c": 2.2}, "hole_density_of_states_mass_mₑ": 2.1, "effective_density_of_valence_states_at_300_K_per_cm3": 7.4e+19, "valence_top_at": "Γ", "distance_to_the_next_valence_band_eV": 0.41}, "structure": {"cell": {"a": 4.838, "c": 3.22}, "sites": [["Hf", "2a", 0, 0, 0], ["O", "4f", 0.3051, 0.3051, 0]], "relaxed_in": "r²SCAN", "starting_structure": "a calculated one from the Materials Project"}, "ground_state": {"method": "r²SCAN", "program": "our DFT code", "energy_above_hull_meV_per_atom": 41, "magnetic_order": "none"}, "repeats": [{"of": "a calculation of effective masses", "report": ["Carrier masses, on the structure that our DFT code relaxed, by BoltzTraP2 on VASP's bands in r²SCAN without spin–orbit coupling, whose gap is 4.50 eV. They are averaged over the carriers in all of a band edge's valleys at 300 K, with one relaxation time.", "Electrons, whose edge lies at Γ: 1.10 mₑ in the ab plane and 0.67 along c, with a harmonic mean of 0.90. Their density-of-states mass, with all bands and valleys, is 0.88 mₑ. At the edge's own wavevector, the next band lies 0.13 eV higher. Among the states within 0.1 eV of the edge, that vertical distance falls to about 0.11 eV.", "Holes, whose edge lies at Γ: 1.93 mₑ in the ab plane and 2.20 along c, with a harmonic mean of 2.01. Their density-of-states mass, with all bands and valleys, is 2.01 mₑ. At the edge's own wavevector, the next band lies 0.46 eV lower. Among the states within 0.1 eV of the edge, that vertical distance is no smaller.", "Each run chooses its own uniform k-mesh, which here has 648 points, so part of any difference from another run may be the mesh's."], "run_times": {"this_calculation": ["BoltzTraP2, band interpolation and Boltzmann transport (6 atoms, 5 bands, 565 irreducible k-points): 8 s on 4 vCPUs (AMD EPYC)."]}}], "notes_on_the_results": {"notes": ["The remaining notes are on the crystal's structure and ground state.", "The crystal lies 41 meV per atom above another structure of this formula, a measured one (COD 1528988) in space group P2_1/c."]}, "run_times": {"this_property": ["Our DFT code, r²SCAN single point with band energies, 5 runs (6 atoms, 175 k-points): from 7 s (bands at 80 k-points) to 11 s (bands at 320 k-points) on 4 vCPUs (AMD EPYC), summing to 45 s.", "BoltzTraP2, band interpolation and Boltzmann transport (6 atoms, 5 bands, 558 irreducible k-points): 7 s on 4 vCPUs (AMD EPYC).", "Together these used 3.5 vCPU-minutes."]}}